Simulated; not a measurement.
{"formula": "Sr3W2O9", "space_group": "C2/c", "property": "Seebeck coefficient against doping and temperature", "of": {"carriers": "holes"}, "method": {"name": "Boltzmann equation at a constant relaxation time, on HSE06's bands with spin–orbit coupling, as our own script fitted them to its levels and r²SCAN's", "program": "The DFT code and BoltzTraP2 26.3.1", "known_error": "In our only tests with gaps over 1 eV in r²SCAN, on three oxides and TiCoSb, whose gaps reach 2.2 eV, it fell short of all 14 measured coefficients, typically by a third. Our checks add no k-points between the lines that a note describes, so a value can occasionally be off by several times what they show, above all where many bands cross near an edge, as in a supercell."}, "notes": ["Each mass is that of one parabolic band with as many holes and the same conductivity or Seebeck coefficient.", "The values without an axis are for grains of all orientations side by side. In so low a symmetry the axes are the conductivity's principal ones, which are found anew at each doping and temperature.", "While one sign of carrier conducts, the coefficient depends on how the relaxation time changes with energy, and not on its length. The second set of values has scattering in proportion to the density of states, which in doped crystals missed measurements by more, nearly always falling short, and sometimes had the wrong sign.", "Doping only moves the Fermi level in the static crystal's bands, which is crude at 10²¹ per cm³. Phonon drag and polarons are left out, and whether the crystal can be so doped or so heated isn't calculated.", "The remaining notes are on the crystal's structure and ground state.", "The measured crystal that matches it was made under high pressure, and may be only metastable at normal pressure.", "In a wide-gap oxide of Ti, V, Nb, Ta, Mo or W, the gap in r²SCAN is typically 0 to 15% below the measured edge of absorption, by our tests."], "caution": "Some of these results are doubtful; see the notes after them.", "structure": {"cell": {"a": 9.666, "b": 5.585, "c": 13.778, "beta": 103.15}, "sites": [["Sr", "4e", 0, 0.2405, 0.25], ["Sr", "8f", 0.1036, 0.2517, 0.5629], ["W", "8f", 0.1988, 0.259, 0.844], ["O", "4e", 0, 0.7472, 0.25], ["O", "8f", 0.1163, 0.2061, 0.0906], ["O", "8f", 0.1202, 0.4829, 0.9124], ["O", "8f", 0.158, 0.0075, 0.4061], ["O", "8f", 0.2441, 0.4295, 0.2614]], "relaxed_in": "r²SCAN", "starting_structure": "a measured one from the Crystallography Open Database"}, "values": {"net_doping_per_cm3": [1e+18, 1e+19, 1e+20, 1e+21], "seebeck_coefficient_microvolt_per_K": {"300 K": [722, 524, 325, 130], "600 K": [783, 584, 386, 190], "900 K": [819, 621, 422, 225]}, "seebeck_coefficient_with_scattering_by_density_of_states_microvolt_per_K": {"300 K": [702, 504, 307, 114], "600 K": [763, 564, 366, 169], "900 K": [798, 599, 401, 203]}, "seebeck_coefficient_by_axis_microvolt_per_K": {"best conducting": {"300 K": [714, 515, 318, 129], "600 K": [785, 587, 389, 194], "900 K": [820, 622, 424, 226]}, "second": {"300 K": [723, 524, 324, 112], "600 K": [805, 606, 408, 211], "900 K": [843, 644, 446, 249]}, "third": {"300 K": [742, 543, 345, 150], "600 K": [753, 555, 356, 149], "900 K": [781, 583, 384, 184]}}, "conductivity_over_relaxation_time_1e18_per_ohm_m_s": {"300 K": [0.0076, 0.076, 0.76, 6.8], "600 K": [0.0058, 0.058, 0.58, 5.3], "900 K": [0.0047, 0.047, 0.46, 4.4]}, "conductivity_over_relaxation_time_by_axis_1e18_per_ohm_m_s": {"best conducting": {"300 K": [0.012, 0.12, 1.2, 11], "600 K": [0.0092, 0.091, 0.91, 8.5], "900 K": [0.0074, 0.074, 0.73, 7.0]}, "second": {"300 K": [0.0057, 0.057, 0.57, 5.0], "600 K": [0.0044, 0.044, 0.44, 4.3], "900 K": [0.0039, 0.039, 0.39, 3.8]}, "third": {"300 K": [0.0049, 0.049, 0.49, 4.8], "600 K": [0.0039, 0.039, 0.39, 3.3], "900 K": [0.0027, 0.027, 0.26, 2.3]}}, "fermi_level_below_the_valence_band_top_eV": {"300 K": [-0.16, -0.1, -0.04, 0.04], "600 K": [-0.37, -0.25, -0.13, 0.0], "900 K": [-0.6, -0.42, -0.24, -0.05]}, "conductivity_mass_in_electron_masses": {"300 K": [3.7, 3.7, 3.7, 4.2], "600 K": [4.8, 4.8, 4.9, 5.3], "900 K": [6.0, 6.0, 6.1, 6.5]}, "seebeck_mass_in_electron_masses": {"300 K": [5.9, 5.9, 5.8, 5.0], "600 K": [4.7, 4.7, 4.7, 4.4], "900 K": [4.2, 4.2, 4.1, 4.0]}, "highest_power_factor_over_relaxation_time_1e10_W_per_m_K2_s": {"300 K": 13, "600 K": 19, "900 K": 22}, "doping_at_that_power_factor_per_cm3": {"300 K": 5e+20, "600 K": 1e+21, "900 K": 1e+21}, "seebeck_coefficient_at_that_power_factor_microvolt_per_K": {"300 K": 181, "600 K": 190, "900 K": 225}, "gap_of_these_bands_eV": 4.26}, "ground_state": {"method": "r²SCAN", "program": "dft", "energy_above_hull_meV_per_atom": 17, "magnetic_order": "none"}, "notes_on_the_results": {"notes": ["The bands are r²SCAN's, corrected by a fit to HSE06's own levels at 36 k-points. Near the edges the fit misses a point that is left out of it by about 2 meV, on average.", "The bands have a gap of 4.26 eV, against a gap of 3.24 eV in r²SCAN with spin–orbit coupling.", "The sums count the calculated bands' states within 1.2 eV of the band edges, with BoltzTraP2's limit on the Fermi function's argument (fd._FD_XMAX) set to 60. For the second set, our script finds the mean squared velocity at each energy in bins of 0.005 meV, on up to eight randomly shifted k-meshes.", "BoltzTraP2 interpolated the bands from 641 k-points that symmetry leaves distinct, and misses further points near the edges by about 1 meV. The crystal's lattice planes lie up to 13.4 Å apart, so each k-point near a band edge was put on a line of 16 across the zone, at right angles to those planes. As a check, the sums were repeated with lines of half as many, and with a Fourier series that is smoother from one line to the next, each time with other random shifts. That changes the given tables of Seebeck coefficients and conductivities by 4% or less, with a coefficient's size taken as at least 86 μV/K and at most 500.", "The highest power factor is sought among the dopings of 10¹⁷ to 10²¹ per cm³ that give the coefficient the carriers' own sign, and leave the Fermi level within 0.5 eV of the gap. At 600 and 900 K it is still rising at one of those limits."]}, "run_times": {"this_property": ["r²SCAN+SOC single point with band energies, 12 runs (28 atoms, 30 k-points): from 24 s (bands at 6 k-points) to 7.4 min (bands at 65 k-points) on 16 vCPUs, summing to 34 min.", "Gaussian-process model of a hybrid's correction to the bands, 3 runs: 2 s each on 4 vCPUs (AMD EPYC), summing to 6 s.", "HSE06+SOC single point with band energies, 5 runs (28 atoms, 15 k-points, bands at 6 k-points, light settings): 1.8 to 2.2 min each on 32 vCPUs (AMD EPYC), summing to 10 min.", "BoltzTraP2, band interpolation and Boltzmann transport, 3 runs (28 atoms, 25 bands): from 18 s (325 irreducible k-points) to 39 s (641 irreducible k-points) on 4 vCPUs (AMD EPYC), summing to 90 s.", "Together these used 15 vCPU-hours."]}}